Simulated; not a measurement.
{"formula": "Mg2Ge", "space_group": "Fm-3m", "property": "relaxed structure and ground state", "method": {"name": "LDA", "program": "dft", "in_general": "The crystal is relaxed with density functional theory in a plane-wave PAW code, using LDA, the local density approximation, with spin. DFT starts from a learned potential's guess (PET-MAD or PET-OMat) where that lies near the starting structure, and from the starting structure too where the guess goes far. A few collinear magnetic orders are tried wherever a moment survives, and the relaxation keeps the starting symmetry unless such an order lowers it. All this is at 0 K, for perfectly ordered crystals, without zero-point energy, spin–orbit coupling, a Hubbard U or long-range dispersion forces.", "caveats": ["Its PAW files were made for PBE, and in tests two programs' LDA formation energies typically differed by 0.01 eV per atom, and by 0.02 in oxides."]}, "values": {"volume_Å3_per_atom": 20.69, "density_g_per_cm3": 3.24, "formation_energy_eV_per_atom": -0.311, "band_gap_eV": 0.09, "least_direct_gap_eV": 1.16, "magnetic_order": "none"}, "structure": {"cell": {"a": 6.285}, "sites": [["Mg", "8c", 0.25, 0.25, 0.25], ["Ge", "4a", 0, 0, 0]], "relaxed_in": "LDA", "starting_structure": "a measured one from the Crystallography Open Database", "before_relaxation": {"space_group": "Fm-3m", "cell": {"a": 6.378}, "sites": [["Mg", "8c", 0.25, 0.25, 0.25], ["Ge", "4a", 0, 0, 0]]}}, "measured": ["Measured at an unlisted temperature: a = 6.378 Å (Wyckoff, Crystal Structures, volume 1, 1963; COD 9009014). That cell is probably in the old kX units, and so may be 0.2% too short. The relaxed volume is 4.3% smaller."], "notes_on_the_results": {"notes": ["Relaxed Mg₂Ge: space group Fm-3m, 3 atoms in the primitive cell, 20.69 Å³ per atom, 3.24 g/cm³", "Neighbours: Mg has 4 Ge at 2.72 Å and 6 Mg at 3.14 Å. Ge has 8 Mg at 2.72 Å [cube].", "Formation energy: −0.311 eV per atom, from hcp Mg (space group P6_3/mmc) and Ge (space group Fd-3m).", "Magnetism: no moments survive from a start with parallel spins.", "Band gap (LDA): 0.09 eV, indirect, from Γ to X. The least direct gap is 1.16 eV, at Γ."]}, "run_times": {"this_calculation": ["The learned potential PET-MAD, first guess at the structure, which DFT may not use (3 atoms): 15 s on 4 vCPUs (AMD EPYC).", "LDA single point, 4 runs (3 atoms): from 1 s (5×5×5 k-mesh, spin-polarised) to 1 s (6×6×6 k-mesh, light settings) on 4 vCPUs (Intel Xeon), summing to 4 s.", "LDA relaxation (3 atoms, 7×7×7 k-mesh, 4 steps): 2 s on 4 vCPUs (Intel Xeon).", "LDA single point with band energies, 5 runs (3 atoms, 7×7×7 k-mesh): from 1 s (bands at 73 k-points) to 3 s (bands at 11 k-points) on 4 vCPUs (Intel Xeon), summing to 7 s.", "Together these used 1.9 vCPU-minutes."]}}